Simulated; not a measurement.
{"formula": "PdAuF6", "space_group": "P2_1/c", "property": "Mössbauer parameters", "of": {"nucleus": "197Au"}, "method": {"name": "r²SCAN", "program": "dft", "known_error": "Those of linear gold(I) were 11 to 38% too small, and those of square-planar gold(III) up to 1.9 mm/s off, most of all where the measured one is near zero. These runs use the DFT code's usual PAW data, as the ground state did."}, "notes": ["The hyperfine field rests on the calculated magnetic order, leaves out its orbital and dipolar parts, which can be as large, and isn't given as a value. It has hardly been tested at this nucleus, and may be several times off.", "Spin–orbit coupling is left out, which can move the gradients at and beside Au. In our tests it moved some heavy elements' by next to nothing, and Bi's in Bi₂Se₃ by over half.", "The gradients are those of the magnetic state, whose order, uneven filling of the orbitals or slight distortion can give a site a gradient or an asymmetry that the structure's symmetry forbids.", "The line was fitted to shifts from −1.47 to +2.45 mm/s, so one outside that range may be further off.", "The remaining notes are on the crystal's structure and ground state.", "With spin–orbit coupling a gap in r²SCAN is usually too narrow, so it needn't be nearer the real one than the gap without.", "r²SCAN can choose the wrong magnetic order, or give one to a crystal that really has none."], "caution": "The crystal's structure or ground state is in some doubt; see the notes after the results.", "values": {"sites": {"Au": {"isomer_shift_mm_per_s": null, "quadrupole_splitting_mm_per_s": -3.14, "Vzz_1e21_V_per_m2": -29.5, "asymmetry": 0.14, "Vzz_axis": "at 84° to its shortest bond (to F)", "contact_hyperfine_field_T": null}}}, "structure": {"cell": {"a": 5.004, "b": 5.405, "c": 10.248, "beta": 125.36}, "sites": [["Pd", "2a", 0, 0, 0], ["Au", "2d", 0.5, 0, 0.5], ["F", "4e", 0.0678, 0.0529, 0.2017], ["F", "4e", 0.2451, 0.692, 0.0773], ["F", "4e", 0.4054, 0.176, 0.078]], "relaxed_in": "r²SCAN", "starting_structure": "a calculated one from the Alexandria database"}, "ground_state": {"method": "r²SCAN", "program": "dft", "energy_above_hull_meV_per_atom": 60, "magnetic_order": "antiferromagnetic"}, "notes_on_the_results": {"notes": ["The parameters are for atoms at rest. Velocities are for the γ ray of 77.3 keV. The splitting has the sign of eQVzz, for the ground level's tabulated quadrupole moment Q of +547 mb (Stone, IAEA, INDC(NDS)-0833, 2021).", "At Au the isomer shift comes out as −5.97 mm/s.", "At Au the calculation gives a contact hyperfine field of size 132.9 T.", "By Löwdin's projections in the DFT code, Au's d orbitals hold 9.13 electrons, and dxy + dx²−y² − (dxz + dyz)/2 − dz² is −0.60, with z along the axis of Vzz. These counts move charge from anions to cations, so they compare only between sites with like neighbours, and to about 0.03 electron. A positive imbalance makes Vzz more positive, but uneven p orbitals, which aren't counted, often outweigh it.", "The isomer shift is against a source in Pt, from the density at the nucleus by a straight line that is fitted to the measured shifts of 12 sites. It misses those by nearly a fifth of their range, so the shift isn't given as a value.", "The remaining notes are on the crystal's structure and ground state.", "Another structure of this formula, one built by analogy with a form of AgPdF₆, in space group P-1, lies 6 meV per atom below the crystal.", "Without a U, the gap in r²SCAN of a compound with moments on an open d shell can be several times too narrow."]}, "run_times": {"this_property": ["r²SCAN single point with electric field gradients (16 atoms, 180 k-points, spin-polarised): 2.0 min on 4 vCPUs (Intel Xeon).", "r²SCAN single point (16 atoms, 180 k-points, spin-polarised): 44 s on 16 vCPUs (AMD EPYC).", "Together these used 20 vCPU-minutes."]}}